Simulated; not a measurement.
{"formula": "La8IrIn3", "space_group": "P6_3mc", "property": "electric field gradients and quadrupole couplings", "method": {"name": "r²SCAN", "program": "dft", "known_error": "These runs use's own PAW data, which differ from the ground state's."}, "notes": ["The gradients are for atoms at rest. Vzz is the tensor's principal value of largest size. A coupling is the size of eQVzz/h, for the isotope's tabulated quadrupole moment Q (Stone, IAEA, INDC(NDS)-0833, 2021). A site's number counts its element's sites in the structure's order.", "Spin–orbit coupling is left out, which can move the gradients at and beside Ir and In. In our tests it moved some heavy elements' by next to nothing, and Bi's in Bi₂Se₃ by over half."], "caution": "Some of these results are doubtful; see the notes after them.", "values": {"sites": {"La1": {"Vzz_1e21_V_per_m2": 0.21, "asymmetry": 0.0, "isotope": "139La", "quadrupole_coupling_size_MHz": 1.05, "highest_NQR_line_MHz": 0.226}, "La2": {"Vzz_1e21_V_per_m2": 2.77, "asymmetry": 0.0, "isotope": "139La", "quadrupole_coupling_size_MHz": 13.8, "highest_NQR_line_MHz": 2.96}, "La3": {"Vzz_1e21_V_per_m2": -6.35, "asymmetry": 0.03, "isotope": "139La", "quadrupole_coupling_size_MHz": 31.6, "highest_NQR_line_MHz": 6.78}, "La4": {"Vzz_1e21_V_per_m2": -5.78, "asymmetry": 0.27, "isotope": "139La", "quadrupole_coupling_size_MHz": 28.8, "highest_NQR_line_MHz": 6.12}, "Ir": {"Vzz_1e21_V_per_m2": 0.49, "asymmetry": 0.0, "Vzz_axis": "along c (towards a neighbouring La)", "isotope": "191Ir", "quadrupole_coupling_size_MHz": 9.69, "highest_NQR_line_MHz": 4.84}, "In": {"Vzz_1e21_V_per_m2": -4.08, "asymmetry": 0.43, "isotope": "115In", "quadrupole_coupling_size_MHz": 76.1, "highest_NQR_line_MHz": 12.5}}}, "structure": {"cell": {"a": 11.052, "c": 7.275}, "sites": [["La", "2a", 0, 0, 0], ["La", "2b", "1/3", "2/3", 0.1207], ["La", "6c", 0.1761, 0.8239, 0.7801], ["La", "6c", 0.4647, 0.5353, 0.5111], ["Ir", "2b", "1/3", "2/3", 0.7179], ["In", "6c", 0.1641, 0.8359, 0.2551]], "relaxed_in": "r²SCAN", "starting_structure": "a guess, made by putting other elements into another crystal's structure, and relaxing or resizing it with learned potentials"}, "ground_state": {"method": "r²SCAN", "program": "dft", "energy_above_hull_meV_per_atom": 0, "magnetic_order": "none"}, "notes_on_the_results": {"notes": ["By Löwdin's projections in the DFT code, Ir's d orbitals hold 7.93 electrons, and dxy + dx²−y² − (dxz + dyz)/2 − dz² is −0.03, with z along the axis of Vzz. These counts move charge from anions to cations, so they compare only between sites with like neighbours, and to about 0.03 electron. A positive imbalance makes Vzz more positive, but uneven p orbitals, which aren't counted, often outweigh it.", "The gradient at Ir is less sure than the known error says.", "At La1, La2, La3, La4 and In, a coarser mesh of k-points may change the gradient by up to a quarter, or by 0.04 × 10²¹ V/m² where it is small."]}, "run_times": {"this_property": ["r²SCAN single point with electric field gradients (24 atoms, 324 k-points): 2.3 min on 4 vCPUs (Intel Xeon).", "r²SCAN single point with electric field gradients on a coarser k-mesh as a check (24 atoms, 175 k-points): 3.0 min on 4 vCPUs (Intel Xeon).", "r²SCAN single point (24 atoms, 175 k-points): 53 s on 16 vCPUs (Intel Xeon).", "Together these used 35 vCPU-minutes."]}}